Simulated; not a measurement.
{"formula": "Ca2MnTaO6", "space_group": "P2_1/m", "property": "orbital make-up of the electronic states", "method": {"name": "r²SCAN+U (U = 1.7 eV on Mn), with Löwdin's projections of the states", "program": "our DFT code", "known_error": "In our tests on eleven compounds of Cr to Ni, VASP's U, which acts on other orbitals than our DFT code's, gave the d states 1 to 9 points more of the valence edge, in one made the lowest empty state another band's, and moved the d states' centre up by up to 0.4 eV and the anion's p down by up to 0.6 in the five where those were compared, while another choice of orbitals often changes a share by 10 to 60% of itself."}, "notes": ["Our DFT code projects the states on free atoms' orbitals, made orthogonal by Löwdin's method, and our own script averages over energy, so counts and shares are approximate.", "A shell's centre is the mean energy of the middle 80% of its filled states, over all its element's atoms, and its marks are the means around their 10% and 90% points. Its count includes its share of the bonds, so a formally empty shell has one too.", "What a shell has below the lowest energy that is counted, as in the 2s bands of N, O and F, is left out, so its count can be short.", "Energies are from the valence-band top, and states are counted down to −12 eV. A shell may have gaps between its marks, so its centre is a mean and needn't be a level. Weight in a distant band can pull a mark far out, and the centre too.", "The U lowers the filled states of the shell that it acts on and raises the empty ones, so these figures depend on its size.", "The shares of the highest filled and the lowest empty state are means over any states that are degenerate with them. Those within 0.3 eV can differ, since a flatter band nearby can outweigh that state.", "The rest of the states lies in shells that aren't named, such as most elements' outer s, or in no orbital, as between the atoms. Most metals' empty p shells aren't projected on, so their neighbours' counts and shares take in part of that weight.", "The empty d shell of Ca is projected on for the shares, and not for the counts.", "The d shell of Ca is wide enough to take in part of the neighbours' states, so its weight in the filled states can be too high.", "These states are calculated without spin–orbit coupling, which would split Ta 5d.", "The remaining notes are on the crystal's structure and ground state.", "A real form can lie above another if it is made at high pressure or temperature. DFT can also misrank two forms, as r²SCAN puts rutile above anatase, and hcp Co above bcc.", "In our tests on oxides, the gap in r²SCAN with a U missed measured ones by 0.5 eV on average, and was about as often too wide as too narrow.", "r²SCAN+U can choose the wrong magnetic order, or give one to a crystal that really has none."], "caution": "The crystal's structure or ground state is in some doubt; see the notes after the results.", "structure": {"cell": {"a": 5.46, "b": 7.622, "c": 5.68, "beta": 94.12}, "sites": [["Ca", "2e", 0.0058, 0.25, 0.4323], ["Ca", "2e", 0.4818, 0.25, 0.9527], ["Mn", "2a", 0, 0, 0], ["Ta", "2d", 0.5, 0, 0.5], ["O", "2e", 0.5976, 0.25, 0.5288], ["O", "2e", 0.9078, 0.25, 0.0242], ["O", "4f", 0.2193, 0.0476, 0.6855], ["O", "4f", 0.296, 0.0481, 0.2025]], "relaxed_in": "r²SCAN+U (U = 1.7 eV on Mn)", "starting_structure": "a calculated one from the Materials Project"}, "values": {"filled_shells": {"Mn 3d": {"electrons_per_atom": 4.9, "centre_eV": -3.58, "lower_mark_eV": -5.4, "upper_mark_eV": -0.9}, "Ta 5d": {"electrons_per_atom": 2.4, "centre_eV": -4.74, "lower_mark_eV": -6.0, "upper_mark_eV": -2.7}, "O 2p": {"electrons_per_atom": 5.1, "centre_eV": -3.09, "lower_mark_eV": -5.4, "upper_mark_eV": -1.4}}, "shares_within_0.3_eV_of_the_valence_band_top_percent": {"O 2p": 52, "Mn 3d": 39, "Ta 5d": 3, "Ca 3d": 1, "the rest": 5}, "shares_within_0.3_eV_of_the_conduction_band_bottom_percent": {"Mn 3d": 56, "O 2p": 32, "Ta 5d": 3, "Ca 3d": 1, "the rest": 8}, "shares_of_the_highest_filled_state_percent": {"O 2p": 52, "Mn 3d": 39, "Ta 5d": 2, "Ca 3d": 1, "the rest": 6}, "shares_of_the_lowest_empty_state_percent": {"Mn 3d": 58, "O 2p": 30, "Ta 5d": 3, "Ca 3d": 1, "the rest": 8}}, "ground_state": {"method": "r²SCAN+U", "program": "our DFT code", "energy_above_hull_meV_per_atom": 13, "magnetic_order": "antiferromagnetic"}, "notes_on_the_results": {"notes": ["The remaining notes are on the crystal's structure and ground state.", "The crystal lies 13 meV per atom above another structure of this formula, one built by analogy with a form of Ca₂CrTaO₆, in space group P-1.", "The electrons with a U may settle in several states, and this is the lowest that a search found in this cell."]}, "run_times": {"this_property": ["Our DFT code, r²SCAN+U single point with density of states, 2 runs (40 atoms, 60 k-points, 400-point k-mesh for the density of states, spin-polarised): 2.0 to 2.5 min each on 16 vCPUs (AMD EPYC).", "Of these, the runs added for the analysis of the shells (methods run: r²SCAN+U) used 39 vCPU-minutes.", "Of these, the runs added for the analysis of the band edges (methods run: r²SCAN+U) used 33 vCPU-minutes.", "A calculation may also rest on runs that weren't added for it."]}}